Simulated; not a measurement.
{"title": "A matched pair for the selective deposition of HfO₂: HfCp(NMe₂)₃, with AcOH as the inhibitor, on W(110) and on Si₃N₄", "precursor": "HfCp(NMe₂)₃ [(cyclopentadienyl)tris(dimethylamido)hafnium]", "inhibitor": "AcOH [acetic acid]", "co-reactant": "H₂O [water]", "series": ["Selective deposition: each precursor, after AcOH [acetic acid], on two surfaces. The first is bare W(110), and the second is amorphous Si₃N₄ with 4.3 NH₂ and 4.3 NH per nm²", "Selective deposition: HfCp(NMe₂)₃ [(cyclopentadienyl)tris(dimethylamido)hafnium], after each inhibitor, on two surfaces. The first is bare W(110), and the second is amorphous Si₃N₄ with 4.3 NH₂ and 4.3 NH per nm²"], "method": "Plane-wave PAW DFT, on periodic slabs. Learned potentials quenched any glass and proposed the poses and paths, and r²SCAN+rVV10 refined the lowest, so it gives the structures, bond lengths and charges. The other functionals' energies are single points on those structures, with hybrids only where the slab has a gap. A lower pose or path may exist, and only a few sorts of first reaction were searched. On a layer those were up to three sorts at what is left of the surface, and one attack on the inhibitor.", "known_errors": "Such calculations failed our test of whether they predict a measured selectivity. A kinetic rule, which we fixed beforehand, turned their energies into a call of growth on one surface, on the other, or with no selectivity. It was right for 22 of 50 published cases (44%), where always saying “no selectivity” is right for 25. Of the 25 selective cases it got 6 and had 3 backwards, and it called 9 of the other 25 selective. Where all the functionals agreed it was right for 19 of 38. On 24 further cases it got 11, as does that same guess. This tests the slabs, the energies and that rule together, and says nothing of any one energy's accuracy. The simpler comparisons of rates that are given here weren't tested themselves, and neither they nor the methods' agreement should be read as a forecast of whether or where a film grows. Each surface is one small, ideal patch, which is taken to stay as it is. A rate is that of the most reactive site that was found, however scarce, so a face with few such sites can seem as reactive as one with many. Steps, grain boundaries, dirt, later reactions, the precursor's decomposition in the gas and the growth of nuclei are left out, so a ratio of first steps' rates isn't a film's selectivity. This method's transition states missed our check against measurements: r²SCAN+rVV10 put 18 of 19, mostly of small molecules on silicon and metals, lower against the gas than experiments do, and was off by 0.38 eV on average (76% of their mean size, or 3.7 decades in a rate at 250 °C), and rev-vdW-DF2 by 0.30 eV (59%). A second check judged r²SCAN+rVV10's mean errors by pass marks that we fixed beforehand. Its measurements are mostly of small molecules, and its desorptions mostly of weakly bound ones, near 200 K. The 55 free-energy barriers to desorption from metals were 22% off, mostly too high, which passes, but is no better than guessing one value for all (rev-vdW-DF2 was 30% off, mostly too low, and misses). Without Au and Ag r²SCAN+rVV10's error is 32%, which would miss. The 31 on bare oxides and graphite were 18% off, which passes (rev-vdW-DF2 was 29% off, and misses). The 20 prefactors of desorption were 1.5 decades off, mostly too high, which only just passes, but is no better than guessing one value for all. The 16 free-energy barriers to a first reaction on metals were 26% off, mostly too low, which misses (rev-vdW-DF2 was 26% off, mostly too low, and misses). The 14 free-energy barriers to a layer's decomposition on metals were 51% off, mostly too high, which misses, and is no better than guessing one value for all (rev-vdW-DF2 was 50% off, and misses). The worst was four times too high, in a perfect layer that left its fragments no free site, and 3 more layers gave no value. The 10 chances that a precursor reacts at a collision were 4.2 decades off, too high in 8, which misses, and is no better than guessing one value for all (rev-vdW-DF2 was 4.0 decades off, too high in 8, and misses). About half of those references are our estimates from the dose that saturates a face, whereas the calculation is for its best site. The 12 chances that H₂ or CH₄ reacts at a collision with a metal were 1.6 decades off, too high in 12, which passes (rev-vdW-DF2 was 1.0 decades off, too high in 10, and passes). The 43 full layers' densities were 27% off, which misses. On metals the outcome was right for 42 of 43 molecules that react on heating, and 18 of 27 that leave whole, which misses. Another 5 of its slowest cases hadn't ended. No rate was checked for a precursor of Mo, Ru or Hf, on a native oxide, or for any precursor on a layer. The Si₃N₄ slab isn't in its lowest form. The values here count from the slab as it was prepared, unless they say otherwise.", "definitions": "Energies are electronic ones, in eV, with no zero-point term. A binding energy, a top and a reaction energy count from the surface and the molecule apart, and are negative where they lie lower. A reaction's top is its highest saddle, or what stands in for one, and its products may lie higher still. Its barrier is that top above the whole molecule's bound state, as it's given. No barrier was searched between that state and the gas or a path's start, so the desorption barrier is taken as the binding's size. A reaction's values are those of the site where its path was followed, and its product may lie lower at another. A table of the fastest reaction's rates takes each method's own fastest at each temperature. But on a layer each reaction's way in from the gas was followed too, and gives the top where it's the harder step. A layer's loss counts from the intact layer, with any co-reactant apart. It's that of one of the better-held molecules, so a weaker one may go sooner, and the last ones later. A method that has no value for it is given r²SCAN+rVV10's in the fates. Those and the uptakes are a freshly dosed layer's, before any co-reactant. A star marks what is bound to the surface, and ·H a molecule or ligand that has taken up a hydrogen.", "rates": {"about": "Rates are by transition-state theory, from each named method's energies on r²SCAN+rVV10's structures, with a value for each temperature. The spread is the range of the methods' logarithms. rev-vdW-DF2 and optB88-vdW are close kin, so their agreement shows little. Gases are ideal, with their translation, rigid rotation, symmetry number and spin. Calculated vibrations are r²SCAN+rVV10's harmonic ones, of the whole molecule and of the surface's light atoms that it engages. A small imaginary one counts as real, and any under 50 cm⁻¹ is raised to that. Estimated vibrations come from a rule of ours, which turns a gas's rigid motions into soft vibrations and is fitted to calculated ones, so their prefactors are only typical ones. On 919 calculated states, most of them outside that fit, it misses the free energy's thermal part by 12% on average (about 13-fold in a rate at 280 °C), and by far more with bulky ligands, so it's shifted to match a like calculated state where there is one. For a bulky precursor that is bonded or reacting on an insulator's layer, that shift instead comes from fits of ours to how tightly its structure is held, made on about 4,000 calculated states. With each face left out in turn, they miss those states' thermal part by 5% on average (about threefold in a rate at 250 °C). They're less sure in the most crowded states, and at a top that is no saddle. On a conductor's layer the same fits are used, and are less sure, since they were made on insulators. They're corrected there by half of their mean miss on the clean face, for that precursor or else for others. Every site is taken to cover 0.2 nm², to match the calculated one, to ignore its neighbours and to trap each molecule that strikes it while it's empty. Desorption follows from that by detailed balance. “At once” marks a constant over kT/h, about 10¹³ s⁻¹, where this theory fails and no spread is given. A reaction's rate is how fast an unreacted site is converted for good, if that were its only reaction. A product can fall back until its by-product leaves, or until a further step uses it up, which is assumed to take a second. Only the time that a site spends unreacted is counted, so a rate can exceed that step's. A layer's group that leaves as a molecule counts as lost only once it's in the gas. An H atom that splits off an arriving molecule on a metal is assumed not to return. The rate includes the wait for a molecule, so it can't exceed the collisions, and methods that all reach that limit may still differ on the barrier. Tunnelling, other conformers and a weakly bound molecule's free gliding are left out, so the spread isn't the whole error. These are single steps on an ideal face, and not rates of growth.", "celsius": [150, 250, 350], "pressures_Pa": {"precursor": 10, "inhibitor": 100, "co-reactant": 100}}, "surfaces": {"W(110)": {"is": "bare W(110)", "work_function_eV": {"r²SCAN+rVV10": 4.99}}, "Si₃N₄": {"is": "amorphous Si₃N₄ with 4.3 NH₂ and 4.3 NH per nm²", "note": "This is one patch of 1.2 nm² of one glass, whose sites differ from each other and from other patches'. Its top has tetrahedra that share an edge, which may be unusually reactive.", "slab's_band_edges_from_the_vacuum_eV": {"r²SCAN+rVV10": {"highest_filled": -4.53, "lowest_empty": -0.76}, "HSE06-D3(BJ)": {"highest_filled": -5.15, "lowest_empty": -0.75}}}}, "precursor_on_the_clean_surfaces": {"W(110)": {"doubts": ["Some of these results are doubtful; see the notes after them."], "whole_molecule": {"held_by": "3 bonds between its Hf and the face's W, 7 bonds between its C and the face's W and 2 bonds between its N and the face's W", "shortest_distances_Å": {"its Hf to the face's W": 2.91, "its C to the face's W": 2.22, "its N to the face's W": 2.3}, "its_most_stretched_bond": "Hf–C, by 90%", "bader_charge_of_the_bound_molecule_e": -1.34, "binding_energy_eV": {"r²SCAN+rVV10": -4.46, "rev-vdW-DF2": -3.85, "optB88-vdW": -3.6, "spread": "0.86 eV (19%)"}, "vibrations": "calculated", "desorption": {"log10_prefactor_per_second_at_250_C": 22.3, "log10_rate_constant_per_second": {"r²SCAN+rVV10": [-31.5, -21.2, -14.2], "rev-vdW-DF2": [-24.2, -15.3, -9.3], "optB88-vdW": [-21.2, -12.9, -7.2], "spread": [10.3, 8.3, 7.0]}}}, "fastest_reaction_by_r²SCAN+rVV10_at_250_C": {"equation": "HfCp(NMe₂)₃ → C₁₁H₂₂HfN₃* + H*, by C–H scission", "doubts": ["Its top is the highest structure on the lowest way through all that DFT's search calculated, and may be no true saddle.", "Some of these results are doubtful; see the notes after them."], "sort": "scission of one of its C–H bonds", "lengths_at_its_top_Å": {"C–H, parting": 1.48}, "bader_charge_of_the_gas's_atoms_at_its_end_e": -2.16, "vibrations": "calculated", "log10_prefactor_per_second_at_250_C": 12.9, "notes_on_the_results": {"doubts": ["An approximate top stands in for its transition state, so its rate is rough.", "On its path the molecule comes near its periodic image, so the values include that contact."]}}, "other_reactions": [{"equation": "HfCp(NMe₂)₃ → Hf(C₅H₅)(NMe₂)₂* + NMe₂*", "doubts": ["Some of these results are doubtful; see the notes after them."], "notes_on_the_results": {"doubts": ["On its path the molecule comes near its periodic image, so the values include that contact.", "Its reaction energy is that of a lower form of the product, to which no way was calculated."]}}, {"equation": "HfCp(NMe₂)₃ → Hf(NMe₂)₃* + C₅H₅*", "no_result": "DFT followed it, but its top, its product or its rate was unsound, so its values are left out. As calculated it wasn't clearly faster than those that are given, though it might be."}], "notes_on_the_results": {"doubts": ["The bound molecule comes within 2.2 Å of its periodic image, so its energy includes that contact.", "The bound molecule has a bond far longer than in the gas (Hf–C, by 90%), so it's only loosely called whole. Its binding, and the barriers that count from it, are those of a molecule that has already opened or partly come apart."]}}, "Si₃N₄": {"cell": "1.16 nm², 105 atoms before the gas, 1×1 k-points and 510 eV", "doubts": ["Some of these results are doubtful; see the notes after them."], "whole_molecule": {"held_by": "1 hydrogen bond between its N and the face's H", "shortest_distances_Å": {"its N to the face's H": 2.15}, "bader_charge_of_the_bound_molecule_e": 0.0, "binding_energy_eV": {"r²SCAN+rVV10": -1.09, "rev-vdW-DF2": -0.96, "optB88-vdW": -1.28, "HSE06-D3(BJ)": -1.22, "ωB97M-V": -1.21, "spread": "0.32 eV (29%)"}, "vibrations": "calculated", "desorption": {"log10_prefactor_per_second_at_250_C": 19.2, "log10_rate_constant_per_second": {"r²SCAN+rVV10": [7.5, 9.8, 11.3], "rev-vdW-DF2": [9.1, 11.1, 12.3], "optB88-vdW": [5.3, 8.0, 9.8], "HSE06-D3(BJ)": [6.1, 8.6, 10.3], "ωB97M-V": [6.1, 8.6, 10.3], "spread": [3.8, 3.1, 2.5]}}}, "fastest_reaction_by_r²SCAN+rVV10_at_250_C": {"equation": "N–H* + HfCp(NMe₂)₃ → N–Hf(C₅H₅)(NMe₂)₂* + HNMe₂", "sort": "exchange of its NMe₂ with the face's N–H", "lengths_at_its_top_Å": {"N–H, parting": 1.25, "H–N, forming": 1.35, "Hf–N, forming": 2.56}, "reaction_energy_with_the_by_product_in_the_gas_eV": {"r²SCAN+rVV10": -0.83, "rev-vdW-DF2": -0.72, "optB88-vdW": -0.96, "HSE06-D3(BJ)": -1.06, "ωB97M-V": -1.0, "spread": "0.34 eV (41%)"}, "desorption_barrier_of_the_by_product_eV": {"r²SCAN+rVV10": 0.34, "rev-vdW-DF2": 0.2, "optB88-vdW": 0.33, "HSE06-D3(BJ)": 0.26, "ωB97M-V": 0.4, "spread": "0.20 eV (59%)"}, "vibrations": "calculated", "log10_prefactor_per_second_at_250_C": 11.1}, "other_reactions": [{"equation": "N–H* + HfCp(NMe₂)₃ → N–Hf(NMe₂)₃* + CpH", "doubts": ["Some of these results are doubtful; see the notes after them."], "r²SCAN+rVV10": {"reaction_energy_with_the_by_product_in_the_gas_eV": -0.12}, "notes_on_the_results": {"doubts": ["On its path the molecule comes near its periodic image, so the values include that contact."]}}, {"equation": "HfCp(NMe₂)₃ → HfC₁₁H₂₃N₃*, with new covalent bonds", "no_result": "DFT followed it, but its top, its product or its rate was unsound, so its values are left out. As calculated it wasn't clearly faster than those that are given, though it might be."}], "notes_on_the_results": {"doubts": ["The search for poses also met a reacted state at about -1.5 eV in r²SCAN+rVV10, below the bound molecule and every product on the surface that is given. No path to it is given, so the molecule may be held more firmly than these values and rates suggest."]}}}, "inhibitor_on_the_clean_surfaces": {"W(110)": {"doubts": ["Some of these results are doubtful; see the notes after them."], "whole_molecule": {"held_by": "1 bond between its C and the face's W and 3 bonds between its O and the face's W", "shortest_distances_Å": {"its C to the face's W": 2.2, "its O to the face's W": 2.11}, "its_most_stretched_bond": "C–O, by 21%", "bader_charge_of_the_bound_molecule_e": -1.06, "binding_energy_eV": {"r²SCAN+rVV10": -2.12, "rev-vdW-DF2": -1.82, "optB88-vdW": -1.83, "spread": "0.30 eV (14%)"}, "vibrations": "calculated", "desorption": {"log10_prefactor_per_second_at_250_C": 18.9, "log10_rate_constant_per_second": {"r²SCAN+rVV10": [-5.9, -1.2, 2.0], "rev-vdW-DF2": [-2.4, 1.7, 4.5], "optB88-vdW": [-2.5, 1.6, 4.4], "spread": [3.5, 2.9, 2.5]}}}, "fastest_reaction_by_r²SCAN+rVV10_at_250_C": {"equation": "AcOH → OAc* + H*, by O–H scission", "sort": "scission of its O–H bond", "lengths_at_its_top_Å": {"O–H, parting": 1.28}, "bader_charge_of_the_gas's_atoms_at_its_end_e": -1.18, "vibrations": "calculated and estimated", "log10_prefactor_per_second_at_250_C": 15.1}, "other_reactions": [{"equation": "AcOH → C₂H₃O₂* + H*, by C–H scission", "doubts": ["Some of these results are doubtful; see the notes after them."], "notes_on_the_results": {"doubts": ["Its reaction energy is that of a lower form of the product, to which no way was calculated."]}}], "notes_on_the_results": {"doubts": ["The bound molecule has a bond far longer than in the gas (C–O, by 21%), so it's only loosely called whole."]}}, "Si₃N₄": {"cell": "1.16 nm², 105 atoms before the gas, 1×1 k-points and 540 eV", "whole_molecule": {"held_by": "1 hydrogen bond between its H and the face's N and 2 hydrogen bonds between its O and the face's H", "shortest_distances_Å": {"its H to the face's N": 1.56, "its O to the face's H": 1.89}, "its_most_stretched_bond": "O–H, by 8%", "bader_charge_of_the_bound_molecule_e": -0.1, "binding_energy_eV": {"r²SCAN+rVV10": -1.02, "rev-vdW-DF2": -0.93, "optB88-vdW": -1.04, "HSE06-D3(BJ)": -1.05, "ωB97M-V": -0.95, "spread": "0.12 eV (12%)"}, "vibrations": "calculated", "desorption": {"log10_prefactor_per_second_at_250_C": 18.2, "log10_rate_constant_per_second": {"r²SCAN+rVV10": [6.9, 9.0, 10.5], "rev-vdW-DF2": [7.9, 9.9, 11.2], "optB88-vdW": [6.6, 8.9, 10.3], "HSE06-D3(BJ)": [6.5, 8.8, 10.3], "ωB97M-V": [7.8, 9.8, 11.1], "spread": [1.4, 1.1, 0.9]}}}, "fastest_reaction_by_r²SCAN+rVV10_at_250_C": {"equation": "NH₂* + AcOH → OAc* + NH₃", "doubts": ["Some of these results are doubtful; see the notes after them."], "sort": "condensation of its O–H with the face's N–H group", "lengths_at_its_top_Å": {"O–H, parting": 1.55, "H–N, forming": 1.07, "Si–O, forming": 2.17}, "reaction_energy_with_the_by_product_in_the_gas_eV": {"r²SCAN+rVV10": -0.68, "rev-vdW-DF2": -0.58, "optB88-vdW": -0.68, "HSE06-D3(BJ)": -0.63, "ωB97M-V": -0.69, "spread": "0.11 eV (16%)"}, "desorption_barrier_of_the_by_product_eV": {"r²SCAN+rVV10": 0.33, "rev-vdW-DF2": 0.28, "optB88-vdW": 0.34, "HSE06-D3(BJ)": 0.29, "ωB97M-V": 0.34, "spread": "0.06 eV (18%)"}, "vibrations": "calculated and estimated", "log10_prefactor_per_second_at_250_C": 13.3, "notes_on_the_results": {"doubts": ["Its top has no imaginary vibration among the atoms that were moved, so it's very flat, or needs more of the face to move."]}}, "other_reactions": [{"equation": "AcOH → OAc* + H*, by O–H scission, opening one of the face's Si–N bonds", "notes_on_the_results": {"doubts": ["At 250 °C its product mostly falls back."]}}]}}, "inhibitor_layers": {"W(110)": {"molecules_in_the_cell": 11, "molecules_per_nm2": 7.4, "height_Å": 4.7, "bonds_to_the_face": {"O–W": {"for_each_molecule": 1.9, "mean_Å": 2.08}}, "share_of_the_face_hidden_from_above": 0.98, "widest_opening_from_above_Å": 0.5, "widest_opening_with_one_missing_Å": 0.9, "energy_of_adding_the_first_eV": {"r²SCAN+rVV10": -2.27, "rev-vdW-DF2": -2.1, "optB88-vdW": -2.2, "spread": "0.17 eV (7%)"}, "loss_by_heat": {"equation": "C₂H₃O₂* → C₂H₃O* + O*", "doubts": ["An acid's layer on a metal may also decompose by C–H scission, which wasn't searched, and so may go far sooner than this.", "Some of these results are doubtful; see the notes after them."], "reaction_energy_eV": {"r²SCAN+rVV10": 2.0, "rev-vdW-DF2": 1.94, "optB88-vdW": 1.96, "spread": "0.06 eV (3%)"}, "vibrations": "calculated and estimated", "log10_rate_of_crossing_its_top_per_molecule_per_second": {"r²SCAN+rVV10": [-12.4, -7.5, -4.1], "rev-vdW-DF2": [-11.5, -6.8, -3.5], "optB88-vdW": [-12.0, -7.2, -3.9], "spread": [0.9, 0.7, 0.6]}, "notes_on_the_results": {"doubts": ["By r²SCAN+rVV10 at 250 °C its product mostly falls back, so its rate of crossing is an upper limit on its decomposing by this path.", "In C₂H₃O₂* → C₂H₃O* + O* nothing was followed to the gas. Its products lie where the path ended, which may be far above their lowest places. So the molecule may decompose nearly as fast as it crosses that top.", "The layer is crowded, in that its weakest molecule gains 1.5 eV less than a lone one in r²SCAN+rVV10. Any one molecule's loss can relieve that, so a fast loss may only thin the layer."]}}, "loss_by_H₂O": {"equation": "C₂H₃O₂* + H₂O → AcOH + OH*", "doubts": ["Some of these results are doubtful; see the notes after them."], "reaction_energy_with_the_by_product_in_the_gas_eV": {"r²SCAN+rVV10": 1.15, "optB88-vdW": 1.14}, "the_same_with_the_product_settled_to_a_lower_form_which_the_rates_do_not_use_eV": {"r²SCAN+rVV10": 0.74, "rev-vdW-DF2": 0.55, "optB88-vdW": 0.64, "spread": "0.19 eV (26%)"}, "vibrations": "calculated", "log10_rate_per_molecule_per_second": {"r²SCAN+rVV10": [-23.5, -18.8, -15.6], "rev-vdW-DF2": [-25.2, -20.2, -16.8], "optB88-vdW": [-25.2, -20.1, -16.7], "spread": [1.7, 1.4, 1.2]}, "notes_on_the_results": {"doubts": ["Its saddle is DFT's version of a proposed path's top, and wasn't joined to the reactants and the product, so a higher one may lie on the way.", "The layer is crowded, in that its weakest molecule gains 1.5 eV less than a lone one in r²SCAN+rVV10. Any one molecule's loss can relieve that, so a fast loss may only thin the layer."]}}}, "Si₃N₄": {"form": "a layer of C₂H₃O₂ from AcOH, held by O–Si bonds, in place of some of the face's NH₂ (AcOH + NH₂* → C₂H₃O₂* + NH₃)", "molecules_in_the_cell": 5, "molecules_per_nm2": 4.3, "height_Å": 2.9, "bonds_to_the_face": {"O–Si": {"for_each_molecule": 1.0, "mean_Å": 1.67}}, "hydrogen_bonds": {"the face's N–H to its O": {"for_each_molecule": 0.6, "mean_Å": 2.16}}, "share_of_the_face_hidden_from_above": 0.73, "widest_opening_from_above_Å": 3.4, "widest_opening_with_one_missing_Å": 3.4, "face's_protons_left_in_the_cell": {"N–H": 5}, "energy_of_adding_the_first_eV": {"r²SCAN+rVV10": -0.74, "rev-vdW-DF2": -0.68, "optB88-vdW": -0.79, "HSE06-D3(BJ)": -0.7, "ωB97M-V": -0.77, "spread": "0.11 eV (15%)"}, "loss_by_heat": {"equation": "C₂H₃O₂* + H* → AcOH", "doubts": ["Some of these results are doubtful; see the notes after them."], "note": "In r²SCAN+rVV10 its top is crossed far faster than this, and the rate is set by the escape of what leaves.", "reaction_energy_with_the_by_product_adsorbed_eV": {"r²SCAN+rVV10": 1.95, "rev-vdW-DF2": 1.85, "optB88-vdW": 1.94, "HSE06-D3(BJ)": 1.97, "ωB97M-V": 2.05, "spread": "0.20 eV (10%)"}, "reaction_energy_with_the_by_product_in_the_gas_eV": {"r²SCAN+rVV10": 4.13, "rev-vdW-DF2": 3.84, "optB88-vdW": 4.05, "HSE06-D3(BJ)": 4.16, "ωB97M-V": 4.24, "spread": "0.40 eV (10%)"}, "vibrations": "calculated", "log10_rate_per_molecule_per_second": {"r²SCAN+rVV10": [-30.1, -20.9, -14.6], "rev-vdW-DF2": [-26.7, -18.1, -12.3], "optB88-vdW": [-29.2, -20.1, -14.0], "HSE06-D3(BJ)": [-30.4, -21.1, -14.9], "ωB97M-V": [-31.4, -21.9, -15.5], "spread": [4.7, 3.8, 3.2]}, "notes_on_the_results": {"doubts": ["One of its bonds parts where no saddle was located, so its saddle is that of another stage.", "Its saddle is very loose, or another motion's.", "The layer is crowded, in that its weakest molecule gains 0.3 eV less than a lone one in r²SCAN+rVV10. Any one molecule's loss can relieve that, so a fast loss may only thin the layer."]}}, "loss_by_H₂O": {"equation": "C₂H₃O₂* + H₂O → AcOH + OH*", "doubts": ["Some of these results are doubtful; see the notes after them."], "reaction_energy_with_the_by_product_in_the_gas_eV": {"r²SCAN+rVV10": -0.06, "rev-vdW-DF2": -0.08, "optB88-vdW": 0.02, "HSE06-D3(BJ)": -0.05, "ωB97M-V": 0.03, "spread": "0.11 eV"}, "vibrations": "calculated", "log10_rate_per_molecule_per_second": {"r²SCAN+rVV10": [-3.3, -2.5, -2.0], "rev-vdW-DF2": [-3.9, -3.0, -2.4], "optB88-vdW": [-3.5, -2.7, -2.1], "HSE06-D3(BJ)": [-5.0, -3.9, -3.1], "ωB97M-V": [-4.0, -3.1, -2.5], "spread": [1.7, 1.4, 1.1]}, "notes_on_the_results": {"doubts": ["One of its bonds parts where no saddle was located, so its saddle is that of another stage.", "The layer is crowded, in that its weakest molecule gains 0.3 eV less than a lone one in r²SCAN+rVV10. Any one molecule's loss can relieve that, so a fast loss may only thin the layer."]}}}}, "precursor_on_a_full_layer": {"W(110)": {"cell": "1.48 nm², with 161 atoms in the slab and its layer, 2×2 k-points and a cutoff of 540 eV", "not_searched": ["The clean face's reaction HfCp(NMe₂)₃ → Hf(NMe₂)₃* + C₅H₅* wasn't searched here."], "whole_molecule": {"held_by": "no bond or hydrogen bond, going by distances", "shortest_distances_Å": {"its H to an inhibitor's H": 2.19}, "height_of_its_Hf_above_the_undisturbed_layer's_highest_heavy_atom_Å": 4.4, "bader_charge_of_the_bound_molecule_e": 0.0, "binding_energy_eV": {"r²SCAN+rVV10": -0.61, "rev-vdW-DF2": -0.51, "optB88-vdW": -0.79, "spread": "0.28 eV (46%)"}, "vibrations": "estimated", "desorption": {"log10_rate_constant_per_second": {"r²SCAN+rVV10": ["at once", "at once", "at once"], "rev-vdW-DF2": ["at once", "at once", "at once"], "optB88-vdW": [11.1, 12.6, "at once"]}}}}, "Si₃N₄": {"cell": "1.16 nm², with 125 atoms in the slab and its layer, 1×1 k-points and a cutoff of 540 eV", "not_searched": ["The clean face's reaction HfCp(NMe₂)₃ → HfC₁₁H₂₃N₃*, with new covalent bonds wasn't searched here.", "The clean face's reaction N–H* + HfCp(NMe₂)₃ → N–Hf(NMe₂)₃* + CpH wasn't searched here."], "whole_molecule": {"held_by": "no bond or hydrogen bond, going by distances", "shortest_distances_Å": {"its C to an inhibitor's H": 2.58}, "height_of_its_Hf_above_the_undisturbed_layer's_highest_heavy_atom_Å": 2.1, "bader_charge_of_the_bound_molecule_e": 0.03, "binding_energy_eV": {"r²SCAN+rVV10": -0.88, "rev-vdW-DF2": -0.77, "optB88-vdW": -1.14, "HSE06-D3(BJ)": -0.9, "ωB97M-V": -1.0, "spread": "0.37 eV (42%)"}, "vibrations": "estimated", "desorption": {"log10_prefactor_per_second_at_250_C": 19.1, "log10_rate_constant_per_second": {"r²SCAN+rVV10": [10.0, 11.7, 12.9], "rev-vdW-DF2": [11.3, 12.8, "at once"], "optB88-vdW": [6.9, 9.2, 10.8], "HSE06-D3(BJ)": [9.7, 11.5, 12.7], "ωB97M-V": [8.5, 10.6, 11.9], "spread": [4.4, 3.6, null]}}}, "other_reactions": [{"equation": "[C₂H₃O₂]* + HfCp(NMe₂)₃ → NMe₂* + [C₂H₃O₂]Hf(C₅H₅)(NMe₂)₂, where the inhibitor's group is in square brackets", "doubts": ["Its way in between the inhibitors wasn't followed all the way from the gas, and may have a higher point."], "r²SCAN+rVV10": {"reaction_energy_with_the_by_product_in_the_gas_eV": -0.72}}]}}, "precursor_on_a_layer_with_one_molecule_missing": {"W(110)": {"cell": "1.48 nm², with 154 atoms in the slab and its layer, 2×2 k-points and a cutoff of 540 eV", "not_searched": ["The clean face's reaction HfCp(NMe₂)₃ → Hf(NMe₂)₃* + C₅H₅* wasn't searched here."], "whole_molecule": {"held_by": "no bond or hydrogen bond, going by distances", "shortest_distances_Å": {"its H to an inhibitor's H": 2.25}, "height_of_its_Hf_above_the_undisturbed_layer's_highest_heavy_atom_Å": 4.5, "bader_charge_of_the_bound_molecule_e": 0.01, "binding_energy_eV": {"r²SCAN+rVV10": -0.51, "rev-vdW-DF2": -0.42, "optB88-vdW": -0.67, "spread": "0.25 eV (49%)"}, "vibrations": "estimated", "desorption": {"log10_rate_constant_per_second": {"r²SCAN+rVV10": ["at once", "at once", "at once"], "rev-vdW-DF2": ["at once", "at once", "at once"], "optB88-vdW": [12.5, "at once", "at once"]}}}, "fastest_reaction_by_r²SCAN+rVV10_at_250_C": {"equation": "HfCp(NMe₂)₃ → C₁₁H₂₂HfN₃* + H*, by C–H scission", "doubts": ["Some of these results are doubtful; see the notes after them."], "sort": "scission of one of its C–H bonds", "lengths_at_its_top_Å": {"C–H, parting": 1.93}, "reaction_energy_eV": {"r²SCAN+rVV10": 0.5, "rev-vdW-DF2": 0.69, "optB88-vdW": 0.47, "spread": "0.22 eV (44%)"}, "vibrations": "estimated", "log10_prefactor_per_second_at_250_C": 11.3, "notes_on_the_results": {"doubts": ["Its product has a HfC₁₁H₂₂N₃ with no bond to the face or the layer. Whether that would stay wasn't calculated."]}}}, "Si₃N₄": {"cell": "1.16 nm², with 121 atoms in the slab and its layer, 1×1 k-points and a cutoff of 540 eV", "not_searched": ["The clean face's reaction HfCp(NMe₂)₃ → HfC₁₁H₂₃N₃*, with new covalent bonds wasn't searched here.", "The clean face's reaction N–H* + HfCp(NMe₂)₃ → N–Hf(NMe₂)₃* + CpH wasn't searched here."], "whole_molecule": {"held_by": "no bond or hydrogen bond, going by distances", "shortest_distances_Å": {"its H to an inhibitor's O": 2.25}, "height_of_its_Hf_above_the_undisturbed_layer's_highest_heavy_atom_Å": 1.2, "bader_charge_of_the_bound_molecule_e": 0.03, "binding_energy_eV": {"r²SCAN+rVV10": -0.94, "rev-vdW-DF2": -0.72, "optB88-vdW": -1.15, "HSE06-D3(BJ)": -0.92, "ωB97M-V": -1.11, "spread": "0.43 eV (46%)"}, "vibrations": "estimated", "desorption": {"log10_prefactor_per_second_at_250_C": 19.1, "log10_rate_constant_per_second": {"r²SCAN+rVV10": [9.3, 11.2, 12.4], "rev-vdW-DF2": [11.8, "at once", "at once"], "optB88-vdW": [6.7, 9.1, 10.7], "HSE06-D3(BJ)": [9.5, 11.3, 12.6], "ωB97M-V": [7.2, 9.5, 11.0], "spread": [5.1, null, null]}}}, "fastest_reaction_by_r²SCAN+rVV10_at_250_C": {"equation": "N–H* + HfCp(NMe₂)₃ → N–Hf(C₅H₅)(NMe₂)₂* + HNMe₂", "sort": "exchange of its NMe₂ with the face's N–H", "lengths_at_its_top_Å": {"N–H, parting": 1.54, "H–N, forming": 1.18, "Hf–N, forming": 3.72}, "reaction_energy_with_the_by_product_in_the_gas_eV": {"r²SCAN+rVV10": -0.93, "rev-vdW-DF2": -0.67, "optB88-vdW": -1.01, "HSE06-D3(BJ)": -0.97}, "desorption_barrier_of_the_by_product_eV": "The products lie under 0.1 eV higher apart than where the path ended, which may be a strained state.", "vibrations": "calculated and estimated", "log10_prefactor_per_second_at_250_C": 10.3}}}, "comparison": {"about": "These are calculated steps on ideal slabs, and no forecast of whether or where a film grows, even where the methods agree. A rule that we built on such steps called 22 of 50 published cases of selective deposition rightly (44%), where always saying “no selectivity” gets 25. What follows comes from the same states as the rates above. The precursor's uptake is how often an empty site gains it for at least a second. Where the bound molecule stays that long, every collision is assumed to count, less any that a calculated saddle before that state turns back. Otherwise it's the collisions times the chance of its likeliest reaction that leaves its central atom there. It has a range where a product can fall back or carry that atom off, or where the whole molecule, if it ignored its neighbours, would fill most sites but leaves within a second, as the further step that uses that state up takes a second or no time. Where r²SCAN+rVV10 has a by-product leave within that second, its calculated exit is the further step, and gives no range. By our own criterion the inhibitor stays where a lone molecule takes the layer's form within 100 s at 100 Pa, and then can't return to the gas within a second. A form that loses an H to a metal, or an acidic one to a bare metallic nitride's N or a metal's adsorbed O (whose hop to the metal is assumed), stays instead unless it's over 0.2 eV uphill in free energy, with that H adsorbed or gone as H₂ at 0.1 Pa, and always where we lack the H's energy. The layer is then taken to be complete, unless heat removes one of its molecules, or takes one over the top of a scission on a metal (other than a β hydrogen's), within a second, which may only thin it, and the precursor then has no rate. Nor has it where a form that wouldn't last crosses such a top, or loses one of two fragments other than H, sooner than it returns to the gas. Otherwise, where no form stays the surface is taken to be clean, though a few molecules may still break there, and where only another form does, whose layer wasn't calculated, the precursor has no rate. A layer is full by our own cut-off on what a further molecule gains, and a missing molecule's site is as it was before the inhibitor came. Further bonds, cross-links and reactions of a molecule's leftover ligands are left out, and only a few sorts of loss were searched. A form that has given off a by-product is assumed not to return, though on a hydroxylated oxide it might, by taking a neighbouring OH's proton.", "the_inhibitor's_fate": {"W(110)": {"note": "These leave out a possible way of decomposing, which wasn't searched.", "r²SCAN+rVV10": ["stays", "stays", "stays"], "rev-vdW-DF2": ["stays", "stays", "stays but may not fill its layer"], "optB88-vdW": ["stays", "stays", "stays"]}, "Si₃N₄": {"r²SCAN+rVV10": ["stays", "stays", "stays"], "rev-vdW-DF2": ["stays", "stays", "stays"], "optB88-vdW": ["stays", "stays", "stays"], "HSE06-D3(BJ)": ["stays", "stays", "stays"], "ωB97M-V": ["stays", "stays", "stays"]}}, "log10_of_the_precursor's_uptake_on_W(110)_over_that_on_Si₃N₄": {"without the inhibitor": {"r²SCAN+rVV10": [2.6, 3.7, 4.4], "rev-vdW-DF2": [4.7, 5.4, 5.8], "optB88-vdW": [1.1, 2.4, 3.3], "spread": [3.6, 3.0, 2.5]}}, "at_250_C": {"the inhibitor": "By r²SCAN+rVV10, on W(110) the inhibitor stays, and on Si₃N₄ it stays. On W(110) the layer may decompose far sooner than calculated, by a scission that wasn't searched. On Si₃N₄ H₂O removes a better-held molecule of the layer in very roughly 10^3 s (C₂H₃O₂* + H₂O → AcOH + OH*, -0.1 eV), which may only thin it, as it's crowded. What that leaves can differ from the calculated gap.", "without the inhibitor": "By r²SCAN+rVV10, on W(110) the precursor binds by 4.5 eV and stays, and is assumed to be taken up at every collision, which is an upper limit, as any barrier on its way in is left out. On W(110) its bound state already has a bond far longer than in the gas, and so is partly reacted. On Si₃N₄ the precursor is taken up by reacting (N–H* + HfCp(NMe₂)₃ → N–Hf(C₅H₅)(NMe₂)₂* + HNMe₂), at about 10^0 s⁻¹. On Si₃N₄ a reaction whose path wasn't found could be faster. Its calculated uptake is at least tenfold faster on W(110) by all 3 methods. It's over 1 s⁻¹ on both by r²SCAN+rVV10 and optB88-vdW."}}}